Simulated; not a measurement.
{"formula": "Rb2O", "space_group": "Fm-3m", "property": "band gap", "method": {"name": "HSE06, without phonons or spin–orbit coupling, but for the values that name the coupling", "program": "dft", "known_error": "In our tests on 150 semiconductors to which it gave 1 to 4 eV, HSE06 missed the measured gap by 0.3 eV on average, and was up to about 1 eV too narrow in ionic ones."}, "structure": {"cell": {"a": 6.692}, "sites": [["Rb", "8c", 0.25, 0.25, 0.25], ["O", "4a", 0, 0, 0]], "relaxed_in": "r²SCAN+rVV10", "starting_structure": "a measured one from the Crystallography Open Database"}, "values": {"band_gap_eV": 2.78, "gap_type": "indirect", "valence_top_at": "X", "conduction_bottom_at": "Γ", "least_direct_gap_eV": 3.5, "least_direct_gap_at": "Γ", "band_gap_with_spin_orbit_eV": 2.77}, "ground_state": {"method": "r²SCAN+rVV10", "program": "dft", "energy_above_hull_meV_per_atom": 0, "band_gap_eV": 1.79, "magnetic_order": "none"}, "notes_on_the_results": {"notes": ["The gap with spin–orbit coupling is HSE06's, less the 0.01 eV that the coupling takes from the gap in r²SCAN on this structure."]}, "run_times": {"this_property": ["HSE06 single point with band energies (3 atoms, 5×5×5 k-mesh, bands at 2 k-points): 7 s on 16 vCPUs (AMD EPYC).", "r²SCAN single point, 2 runs (3 atoms): 1 s (5×5×5 k-mesh) and 2 s (8×8×8 k-mesh) on 4 vCPUs (Intel Xeon).", "r²SCAN single point with band energies, 2 runs (3 atoms, 5×5×5 k-mesh): 1 s (bands at 11 k-points) and 2 s (bands at 47 k-points) on 4 vCPUs (Intel Xeon).", "r²SCAN+SOC single point with band energies (3 atoms, 5×5×5 k-mesh, with a search for the band edges): 15 s on 4 vCPUs (AMD EPYC).", "Together these used 3.3 vCPU-minutes.", "Of these, the runs added for a study of the band edges with spin–orbit coupling used 84 vCPU-seconds."]}}